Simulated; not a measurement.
{"formula": "La2Pd3Al5", "space_group": "Ibam", "property": "surface energy and work function", "of": {"face": "(0 1 0)", "termination": "Al, with LaPd at 1.85 Å beneath it as cut"}, "method": {"name": "r²SCAN on a slab", "program": "dft", "known_error": "In our r²SCAN tests, work functions were 0.2 eV too low on average and up to 0.7 (37 faces of 16 crystals), and five elements' mean surface energies within 21% of measurement; compounds' are untested."}, "notes": ["The surface stress is rough: in our test on one face of a metal, it went from 0.8 to 1.9 N/m with the mesh and the thickness.", "The cut isn't flat, but goes round some atoms.", "The cut breaks 19.3 La–Al (3.42 to 3.46 Å), 12.9 Al–Al (2.70 Å), 6.4 La–Pd (3.39 Å) and 6.4 Pd–Al (2.77 Å) bonds per nm², for the two new faces together.", "The slab is bare and stoichiometric. A learned potential (PET-OMat) chose its cut and starting positions, from which r²SCAN relaxed it. A reconstruction may have been missed, and no other thickness was tried."], "values": {"surface_energy_J_per_m2": 1.22, "work_function_eV": 3.83, "tensile_surface_stress_averaged_over_directions_N_per_m": 0.6, "outer_atoms_move_out_from_slab_middle_A": {"Al": -0.62}}, "structure": {"cell": {"a": 10.611, "b": 12.785, "c": 5.853}, "sites": [["La", "8j", 0.224, 0.3617, 0], ["Pd", "4a", 0, 0, 0.25], ["Pd", "8j", 0.1038, 0.6385, 0], ["Al", "4b", 0.5, 0, 0.25], ["Al", "8g", 0, 0.2168, 0.25], ["Al", "8j", 0.1571, 0.0965, 0]], "relaxed_in": "r²SCAN", "starting_structure": "a calculated one from the Alexandria database", "slab": {"atoms": 40, "thickness_A": 12.8, "surface_cell": {"a": 5.85, "b": 10.61, "gamma": 90.0}}}, "ground_state": {"method": "r²SCAN", "program": "dft", "energy_above_hull_meV_per_atom": 21, "magnetic_order": "none"}, "run_times": {"this_property": ["The learned potential PET-OMat, first guess at the structure, which DFT may not use (20 atoms): 11 s on 4 vCPUs (AMD EPYC).", "The learned potential PET-OMat, screening and relaxations of candidate slabs, 3 runs (at most 112 atoms): from 78 s (1 face) to 2.7 min (13 faces) on 16 vCPUs, summing to 5.7 min.", "r²SCAN relaxation in a fixed cell, 4 runs (cell with vacuum): from 28 s (40 atoms, 28 k-points, 5 steps) to 12 min (80 atoms, 20 k-points, 7 steps) on 16 vCPUs, summing to 23 min.", "r²SCAN single point, 8 runs: from 74 s (40 atoms, 60 k-points, cell with vacuum) to 6.7 min (80 atoms, 35 k-points, cell with vacuum) on 16 vCPUs (Intel Xeon), summing to 27 min.", "Together these used 15 vCPU-hours.", "These runs were for 4 cuts of its faces together."]}}